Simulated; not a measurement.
{"formula": "Li4Ta3NbO12", "space_group": "R3", "property": "point defect", "of": {"defect": "Li on Ta's site", "site": ["Ta", "3a", 0, 0, 0.3905]}, "method": {"name": "r²SCAN supercell at one k-point, searched from several starting structures in PBEsol, corrected for its size, and set against HSE06's band edges", "program": "VASP 6.6.1, with our DFT code for the band edges and the permittivity, and pydefect 0.10.1 for the correction", "known_error": "This sort of defect wasn't checked systematically, but donors' levels deeper than 0.1 eV were 0.4 eV from measured ones on average, and anion vacancies' 0.6 eV; formation energies were 0.5 eV off for Schottky and Frenkel pairs, nearly all in halides, and a like calculation of neutral oxygen vacancies was 0.8 eV off."}, "notes": ["The band edges are HSE06's, by our DFT code, 5.2 eV apart. Aligned by the mean electrostatic potential, HSE06's valence-band top lies 0.73 eV below r²SCAN's, and its conduction-band bottom 0.34 eV above r²SCAN's, whose gap is 4.12 eV with the supercell's settings. These values leave out spin–orbit coupling, which narrows the ground state's gap by 0.08 eV. Unless it is said below, a deep level stays put while those edges move, so its depth changes by that edge's shift.", "This Li has no valence electron left to give once the defect's charge is −4, so at 0 the further holes are on the host's atoms, some of which may have formed a new bond. Only the nearest neighbours are listed, so longer bonds may be left out.", "The remaining notes are on the crystal's structure and ground state.", "In a wide-gap oxide of Ti, V, Nb, Ta, Mo or W, the gap in r²SCAN is typically 0 to 15% below the measured edge of absorption, by our tests."], "caution": "Some of these results are doubtful; see the notes after them.", "values": {"stable_charges": null, "transition_levels": null, "formation_energy_with_fermi_level_at_valence_band_top_eV": null, "formation_energy_with_fermi_level_in_mid_gap_eV": null}, "structure": {"cell": {"a": 5.136, "c": 27.638}, "sites": [["Li", "3a", 0, 0, 0], ["Li", "3a", 0, 0, 0.2489], ["Li", "3a", 0, 0, 0.4987], ["Li", "3a", 0, 0, 0.7482], ["Ta", "3a", 0, 0, 0.1405], ["Ta", "3a", 0, 0, 0.3905], ["Ta", "3a", 0, 0, 0.8904], ["Nb", "3a", 0, 0, 0.6402], ["O", "9b", 0.0459, 0.7025, 0.3567], ["O", "9b", 0.0469, 0.3439, 0.1067], ["O", "9b", 0.0469, 0.3436, 0.6066], ["O", "9b", 0.0471, 0.703, 0.8567]], "relaxed_in": "r²SCAN", "starting_structure": "an ordered model of a disordered alloy, made by putting other elements into a structure from the Materials Project or the Crystallography Open Database and relaxing it with the learned potential PET-OMat"}, "ground_state": {"method": "r²SCAN", "program": "our DFT code", "energy_above_hull_meV_per_atom": 1, "magnetic_order": "none"}, "notes_on_the_results": {"notes": ["Charges from +4 to −4 were calculated, in a supercell of 80 atoms whose images lie 10.3 Å apart. There, at one mean-value k-point, away from Γ, VASP relaxed 37 defect structures with PBEsol, and then, with r²SCAN, the best at each charge that the defect held. A relaxation stops, often at its first step in the second functional, once it is predicted to gain under 4 meV more in the first or 8 meV in the second, and that gain is counted. One that runs out of steps may have up to 50 meV left. The size correction (after Kumagai and Oba) uses a static permittivity of 32 to 41 by axis. Of three sites it is on the one that is lowest at a charge of −4, by 0.03 and 0.34 eV in PBEsol. Its other charges were started only there, and on another site its levels may differ.", "The defect's levels aren't settled, since at a charge of +4 a run didn't finish or didn't settle.", "The study goes on without counting those runs of the defect, so none of the numbers below is settled. As the Fermi level rises through the gap, the defect's charge goes from +1 to 0, then −4. (+1/0) lies 1.82 eV above the valence-band top and 3.36 eV below the conduction-band bottom. (0/−4) lies 1.92 eV above the valence-band top and 3.27 eV below the conduction-band bottom. It takes more than one electron at once (negative U), and there the charge −1 lies 0.24 eV higher, −2 lies 0.81 eV higher and −3 lies 0.51 eV higher with its hole self-trapped (and its self-interaction taken out).", "At a charge of −4, it has 6 O at 2.07 to 2.10 Å and 1 Li at 2.48 Å, where Ta had 6 O at 1.90 to 2.09 Å, and one Li atom has moved 1.6 Å towards the defect's site. At a charge of 0, it has 6 O at 1.88 to 2.12 Å, where Ta had 6 O at 1.90 to 2.09 Å, and lies 0.5 Å off the site, and one O atom has moved 1.8 Å off its site. At a charge of +1, with one unpaired electron and 90% of the atoms' spin on three O, it has 5 O at 1.82 to 2.15 Å, where Ta had 6 O at 1.90 to 2.09 Å, and lies 0.7 Å off the site, and one O atom has moved 1.8 Å off its site.", "Formation energy, not settled: 2.69 eV with the Fermi level in mid-gap (3.57 eV at the valence-band top and −7.68 eV at the conduction-band bottom), under the conditions of growth that favour the defect most, with chemical potentials, counted from the elements at 0 K, of −2.97 eV for Li and −8.46 eV for Ta, in equilibrium with O₂ gas at 1000 K and 1 bar, solid LiTaO₃ from the Materials Project and solid Li₃NbO₄ from the Materials Project. Under the conditions that favour it least, it costs 5.45 eV more. Where the energy is below zero, the defect would form until it had moved the Fermi level. These energies put the crystal 1 meV per atom above its competing phases of other formulas, which is within the functional's error, so it is taken as level with them, which narrows the chemical potentials' range or fixes them.", "At a charge of 0 the defect can capture an electron from the conduction-band bottom, which frees 3.02 eV. Its luminescence isn't settled, since with the atoms held the charge of −1 didn't stay on the defect, so these numbers are only for information. The atoms then move, by 7.5 amu^½ Å in mass-weighted distance, and give 2.85 eV to phonons, so the emission peaks at 0.18 eV. Of that relaxation, 0.27 eV is the correction for the cell's size, mostly for the ions' polarisation beyond it. The motion and its forces are only those within the cell. By the forces that set off that motion, the phonons' mean energy is 21 meV, and so the Huang–Rhys factor is 134. That makes the band 0.58 eV wide at half its height in the cold, and 0.93 eV at 300 K. The two states' parabolas cross 0.00 eV up, which is the classical barrier to capture without light. Any error in HSE06's gap passes into these energies. This capture is at the level (0/−1), 2.16 eV above the valence-band top and 3.02 eV below the conduction-band bottom. That isn't among the levels above, since the state at a charge of −1 misses being stable by 0.24 eV where it comes nearest. In that state, with one unpaired electron and 93% of the atoms' spin on two O, it has 5 O at 1.89 to 2.04 Å, where Ta had 6 O at 1.90 to 2.09 Å, and lies 0.5 Å off the site, and one O atom has moved 0.9 Å off its site.", "At a charge of +4 at least one starting structure didn't settle, or rearranged the whole cell, and is left out.", "These further numbers aren't settled. A state at a charge of +3 isn't counted, since this method can't put a further, loosely held hole on the same footing as the trapped first one. If it is counted, then by r²SCAN's own states, at +4, +3, +2, +1, 0, −1, −2, −3 and −4, without the trapped one, (+3/+1) lies 0.79 eV above the valence-band top."]}, "run_times": {"this_property": ["Our DFT code, r²SCAN single point (20 atoms, 49 k-points): 9 s on 4 vCPUs (AMD EPYC).", "Our DFT code, HSE06 single point with band energies (20 atoms, 32 k-points, bands at 4 k-points): 54 s on 16 vCPUs (AMD EPYC).", "Our DFT code, r²SCAN single point with band energies (20 atoms, 108 k-points, bands at 4 k-points): 15 s on 4 vCPUs (AMD EPYC).", "Our DFT code, r²SCAN DFPT Γ-point phonons, permittivity and Born charges with their ground state (20 atoms, 49 k-points, 49-point k-mesh for the density and further k-points of its own for the field's response): 32 s on 16 vCPUs (AMD EPYC).", "pydefect, finite-size charge corrections, 48 runs: 2 to 3 s each on 4 vCPUs, summing to 1.8 min.", "Its runs, timed or not, include those on the perfect crystal, and any on an element, but not those behind its hull of competing phases."]}}